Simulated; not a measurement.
{"formula": "PrMn4Al8", "space_group": "I4/mmm", "property": "surface energy and work function", "of": {"face": "(1 0 1)", "terminations": ["half a plane of Al, with Al at 0.31 Å and Mn2Al2 at 1.00 Å beneath it as cut", "half a plane of Al, with PrMn2Al2 at 1.23 Å beneath it as cut"]}, "method": {"name": "r²SCAN on a slab", "program": "our DFT code", "known_error": "In our r²SCAN tests on four faces of Fe and Ni, work functions were 0.25 to 1.0 eV too low, and Fe's mean surface energy matched measurement; other magnets' are untested."}, "notes": ["The slab was started in the crystal's magnetic order, and no other was tried at the face.", "The surface stress is rough: in our test on one face of a metal, it went from 0.8 to 1.9 N/m with the mesh and the thickness.", "The moments are sizes, for each element's outermost atoms, however deep those lie. Each is within a sphere whose radius is about 0.4 of its atom's shortest bond, so a change in that bond at the face changes the value by that alone.", "The cut leaves half of one plane on each side, and a face that ends in a whole plane can have very different values.", "The cut breaks 21.5 Al–Al (2.78 to 3.23 Å), 17.2 Mn–Al (2.60 to 2.73 Å), 10.7 Pr–Al (3.10 to 3.27 Å), 4.3 Mn–Mn (2.56 Å) and 4.3 Pr–Mn (3.43 Å) bonds per nm², for the two new faces together.", "The slab's two sides differ, so its energy and stress are their means, and any pair of numbers is in the order of the terminations.", "The slab is bare and stoichiometric. A learned potential (PET-OMat) chose its cut and starting positions, from which r²SCAN relaxed it, with its middle held. A reconstruction may have been missed, and no other thickness was tried.", "The remaining notes are on the crystal's structure and ground state.", "Pr is calculated as trivalent, with its 4f electrons held in the core, so their moment and levels are left out. Its PAW file is pslibrary's, regenerated with an added f projector that was set by agreement with VASP.", "A non-collinear magnetic order, of which none was calculated, may be lower.", "r²SCAN can give a metal moments that are too large, or that the real one lacks, and can choose the wrong order."], "caution": "The crystal's structure or ground state is in some doubt; see the notes after the results.", "values": {"mean_surface_energy_J_per_m2": 1.51, "work_function_eV": [4.3, 3.79], "mean_tensile_surface_stress_averaged_over_directions_N_per_m": 0.3, "outer_atoms_move_out_from_slab_middle_A": [{"Al": -0.11}, {"Al": -0.05}], "moment_within_spheres_of_topmost_atoms_μB": [{"Mn": {"least": 3.29, "greatest": 3.67}}, {"Mn": 3.82}], "their_moment_within_spheres_in_the_crystal_μB": [{"Mn": 2.89}, {"Mn": 2.89}]}, "structure": {"cell": {"a": 8.999, "c": 5.128}, "sites": [["Pr", "2a", 0, 0, 0], ["Mn", "8f", 0.25, 0.25, 0.25], ["Al", "8i", 0.345, 0, 0], ["Al", "8j", 0.2753, 0.5, 0]], "relaxed_in": "r²SCAN", "starting_structure": "a calculated one from the Materials Project", "slab": {"atoms": 78, "thickness_A": 13.4, "surface_cell": {"a": 9.0, "b": 10.36, "gamma": 90.0}}}, "ground_state": {"method": "r²SCAN", "program": "our DFT code", "energy_above_hull_meV_per_atom": 14, "magnetic_order_without_4f_moments": "antiferromagnetic"}, "notes_on_the_results": {"notes": ["Another cut of this face gives 1.54 J/m², as the mean of its two sides.", "The remaining notes are on the crystal's structure and ground state.", "Against the structure on which the magnetic orders were first compared, the lowest one's relaxation strains the crystal by up to 2.0% and shifts atoms by up to 0.04 Å."]}, "run_times": {"this_property": ["The learned potential PET-OMat, first guess at the structure, which DFT may not use (26 atoms): 7 s on 4 vCPUs (Intel Xeon).", "The learned potential PET-OMat, screening and relaxations of candidate slabs, 4 runs: from 58 s (at most 96 atoms, 1 face) to 3.4 min (at most 191 atoms, 6 faces) on 16 vCPUs (AMD EPYC), summing to 8.5 min.", "Our DFT code, r²SCAN relaxation in a fixed cell, 5 runs (spin-polarised, cell with vacuum): from 95 s (52 atoms, 24 k-points, 5 steps) to 4.9 min (78 atoms, 20 k-points, 5 steps) on 16 vCPUs (AMD EPYC), summing to 16 min.", "Our DFT code, r²SCAN single point, 8 runs (spin-polarised): from 79 s (26 atoms, 616 k-points) to 7.6 min (78 atoms, 42 k-points, cell with vacuum) on 16 vCPUs (AMD EPYC), summing to 24 min.", "Together these used 13 vCPU-hours.", "These runs were for 5 cuts of its faces together."]}}